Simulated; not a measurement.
{"formula": "InGaP2", "space_group": "R3m", "property": "lattice thermal conductivity", "of": {"temperature_K": 600}, "method": {"name": "the phonons' Boltzmann equation with three-phonon, four-phonon and isotope scattering, and wave-like tunnelling between branches, on forces from r²SCAN", "program": "The DFT code, phono3py 4.13 and FourPhonon 1.3, with our own scripts for the force constants", "known_error": "In our test of r²SCAN near 300 K on 44 crystals that are bonded in three dimensions, it lay typically 13% above single crystals' measured values and 50% above polycrystals', and one in ten was off by a factor of 2."}, "notes": ["In and Ga are ordered here on sites with like surroundings, over which a real sample may mix them at random. The conductivity is the ordered model's. Scattering by disorder is left out, so the disordered alloy's may be several times lower, above all where it mixes unlike masses.", "The conductivity is a mean over directions, for the perfect lattice as it is at 0 K, whether or not that survives to this temperature.", "The force constants were fitted to the forces in 150 randomly displaced supercells, with Born charges found by perturbation theory with r²SCAN.", "The strongest bonds set the cubic forces' share, which says little of a loosely held atom.", "The carriers' medians are weighted by the heat that each mode carries, and that of the free path needn't be the product of the other two. These medians follow whichever modes still carry the heat, so more scattering can raise them.", "Branches are counted from the lowest at each wavevector.", "The phonons' mesh has 3,249 wavevectors, and a listed mode's share of the heat is that of all its equivalent wavevectors together. The modes nearest Γ also stand for the longer waves that the mesh misses, so their shares, and those of the lowest frequencies, depend on the mesh. The four-phonon rates are sampled at random, so the lifetime and share of a mode that is scattered mostly that way can be far off.", "The grains' walls are taken to scatter every phonon.", "Wavevectors q are in the reciprocal axes of the conventional cell."], "caution": "The crystal's structure or ground state is in some doubt; see the notes after the results.", "structure": {"cell": {"a": 4.014, "c": 19.761}, "sites": [["In", "3a", 0, 0, 0], ["Ga", "3a", 0, 0, 0.4997], ["P", "3a", 0, 0, 0.1293], ["P", "3a", 0, 0, 0.6187]], "relaxed_in": "r²SCAN", "starting_structure": "a calculated one from the Materials Project"}, "values": {"conductivity_W_per_m_K": 18, "conductivity_by_axis_W_per_m_K": {"a": 18, "b": 18, "c": 17}, "isotopically_pure_conductivity_W_per_m_K": 18, "conductivity_in_100_nm_grains_W_per_m_K": 8.2, "lattice_thermal_diffusivity_mm2_per_s": 10, "isochoric_heat_capacity_MJ_per_m3_K": 1.75, "heat_carriers": {"median_free_path_nm": 130, "median_speed_km_per_s": 2.6, "median_lifetime_ps": 53, "percent_of_heat_capacity_that_carries_half_the_heat": 1.6}, "frequency_below_which_heat_is_carried_cm-1": {"50%": 58, "90%": 100}, "percent_of_heat_by_frequency_cm-1": {"0 to 20": 9, "20 to 40": 17, "40 to 60": 26, "60 to 80": 25, "80 to 100": 12, "100 to 120": 5, "120 to 140": 2, "over 140": 4}, "percent_of_heat_by_branch": {"1": 29, "2": 31, "3": 21, "4": 8, "5": 11, "6": 1, "7 to 12": 0}, "modes_that_carry_the_most_heat": [{"branch": 1, "at": "q = (1/19, 0, 0)", "equivalent_wavevectors": 6, "frequency_cm-1": 15, "speed_km_per_s": 3.0, "lifetime_ps": 490, "percent_of_heat": 3.5}, {"branch": 3, "at": "q = (0, 1/19, 1/3)", "equivalent_wavevectors": 6, "frequency_cm-1": 42, "speed_km_per_s": 5.3, "lifetime_ps": 96, "percent_of_heat": 2.1}, {"branch": 3, "at": "q = (1/19, 0, 1/3)", "equivalent_wavevectors": 6, "frequency_cm-1": 39, "speed_km_per_s": 5.2, "lifetime_ps": 94, "percent_of_heat": 1.9}, {"branch": 2, "at": "q = (1/19, 0, 0)", "equivalent_wavevectors": 6, "frequency_cm-1": 16, "speed_km_per_s": 3.1, "lifetime_ps": 250, "percent_of_heat": 1.9}, {"branch": 3, "at": "q = (1/19, 0, 0)", "equivalent_wavevectors": 6, "frequency_cm-1": 28, "speed_km_per_s": 5.6, "lifetime_ps": 73, "percent_of_heat": 1.8}, {"branch": 1, "at": "q = (1/19, 0, 1/3)", "equivalent_wavevectors": 6, "frequency_cm-1": 24, "speed_km_per_s": 3.2, "lifetime_ps": 220, "percent_of_heat": 1.7}, {"branch": 3, "at": "q = (1/19, 1/19, 1/3)", "equivalent_wavevectors": 12, "frequency_cm-1": 55, "speed_km_per_s": 4.9, "lifetime_ps": 55, "percent_of_heat": 1.6}, {"branch": 2, "at": "q = (0, 0, 1/3)", "equivalent_wavevectors": 2, "frequency_cm-1": 16, "speed_km_per_s": 2.7, "lifetime_ps": 550, "percent_of_heat": 1.4}], "heat_capacity_weighted_anharmonic_linewidth_percent_of_frequency": 1.2, "cubic_forces_at_classical_thermal_displacements_percent_of_harmonic": 23, "four_phonon_percent_of_heat_carrying_phonons_scattering": 31, "tunnelling_percent_of_conductivity": 0}, "ground_state": {"method": "r²SCAN", "program": "dft", "energy_above_hull_meV_per_atom": 42, "magnetic_order": "none"}, "notes_on_the_results": {"notes": ["The conductivity would be 58% higher without four-phonon scattering, and 1% lower in the relaxation-time approximation.", "Our own correction for the longest sound waves, which phono3py's mesh samples poorly, gives 9% of the conductivity.", "A separate calculation of its harmonic spectrum, by frozen waves, found no imaginary mode at its own wavevectors.", "The remaining notes are on the crystal's structure and ground state.", "Another structure of this formula, one from Alexandria in space group I-42d, lies 30 meV per atom below the crystal.", "At its size, the gap in r²SCAN is typically 20 to 40% too narrow, by our tests, and can be under half the real one."]}, "run_times": {"this_property": ["Drawing of randomly displaced supercells: 1 s on 4 vCPUs (AMD EPYC).", "r²SCAN single point, 143 runs: from 4 s (16 atoms, 2×2×2 k-mesh) to 39 s (32 atoms, 24 k-points) on 4 vCPUs, summing to 25 min.", "r²SCAN single point, 11 runs: from 5 s (28 atoms, 16 k-points) to 12 s (32 atoms, 12 k-points) on 16 vCPUs, summing to 1.7 min.", "r²SCAN DFPT permittivity and Born charges with their ground state (4 atoms, 256 k-points, 864-point k-mesh for the density and further k-points of its own for the field's response): 76 s on 4 vCPUs (Intel Xeon 6975P-C).", "phono3py and FourPhonon, phonon Boltzmann transport with three-phonon scattering and randomly sampled four-phonon processes, after a fit of force constants to given forces (4 atoms, 3,249 three-phonon q-points): 3.1 min on 16 vCPUs (AMD EPYC).", "Together these used 3.0 vCPU-hours."]}}